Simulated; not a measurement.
{"formula": "Sr2SiO4", "space_group": "P2_1/c", "property": "point defect", "of": {"defect": "F on O's site", "site": ["O", "4e", 0.2908, 0.0042, 0.5699]}, "method": {"name": "HSE06 supercell at one k-point, with the atoms relaxed from where r²SCAN left them after a search in PBEsol, and corrected for its size, with r²SCAN's changes of energy in a larger supercell of 252 atoms", "program": "VASP 6.6.1, with our DFT code for the band gap and the permittivities, and pydefect 0.10.1 for the correction", "known_error": "Twenty donors' levels were 0.13 eV from measured ones on average, but the eight deeper than 0.1 eV were 0.3 off and the worst 1.2; those tests had no larger supercell and no relaxation in the hybrid."}, "notes": ["Only the nearest neighbours are listed, so longer bonds may be left out. An element's sites are numbered in the order in which the structure lists them.", "The remaining notes are on the crystal's structure and ground state.", "The gap in r²SCAN is typically 20 to 30% too narrow, by our tests."], "caution": "Some of these results are doubtful; see the notes after them.", "values": {"host_band_gap_eV": 6.34, "stable_charges": [1, -1], "transition_levels": [{"charges": "+1/-1", "above_valence_band_eV": 5.19, "below_conduction_band_eV": 1.14}]}, "structure": {"cell": {"a": 5.672, "b": 7.089, "c": 11.007, "beta": 117.84}, "sites": [["Sr", "4e", 0.0296, 0.0004, 0.3026], ["Sr", "4e", 0.3135, 0.1579, 0.0767], ["Si", "4e", 0.3394, 0.7212, 0.0812], ["O", "4e", 0.155, 0.6773, 0.6411], ["O", "4e", 0.2428, 0.6817, 0.4291], ["O", "4e", 0.2908, 0.0042, 0.5699], ["O", "4e", 0.3459, 0.2307, 0.8222]], "relaxed_in": "r²SCAN", "starting_structure": "a calculated one from the Materials Project"}, "ground_state": {"method": "r²SCAN", "program": "our DFT code", "energy_above_hull_meV_per_atom": 0, "magnetic_order": "none"}, "notes_on_the_results": {"notes": ["Charges from +1 to −1 were calculated, in a supercell of 112 atoms whose images lie 12.1 Å apart. There, at one mean-value k-point, away from Γ, VASP relaxed 38 defect structures with PBEsol, and then, with r²SCAN, the best at each charge that the defect held. A relaxation stops, often at its first step in the second functional, once it is predicted to gain under 4 meV more in the first or 8 meV in the second, and that gain is counted. One that runs out of steps may have up to 50 meV left. The size correction (after Kumagai and Oba) uses a static permittivity of 9.8 to 14.8 by axis. Each of three sites of O had its own search through the charges. The numbers here are for the site O3, on which the defect costs least in r²SCAN, to within 0.05 eV, at a charge of 0. Of the four sites that O has, only three were calculated.", "VASP then relaxed the perfect cell and four of the defect's structures in HSE06, on the same lattice. The perfect cell's atoms moved by up to 0.02 Å, which gained 0.04 eV, and the defect's structures were given the same moves beforehand. The valence-band top is the perfect cell's highest level, moved by r²SCAN's step from its k-point to the true top, and the gap of 6.3 eV is HSE06's by our DFT code.", "With r²SCAN, VASP also relaxed the states that are stable or nearly so in a larger supercell, of 252 atoms whose images lie 15.3 Å apart, and corrected them likewise. That changed their energies by 0.00 eV at +1, −0.01 eV at 0 and 0.00 eV at −1. HSE06 wasn't run in that cell, and its energies at those charges are given the same changes.", "As the Fermi level rises through the gap, the defect's charge goes from +1 to −1. (+1/−1) lies 5.19 eV above the valence-band top and 1.14 eV below the conduction-band bottom. It takes more than one electron at once (negative U), and there the charge 0 lies 0.51 eV higher.", "Counting from the valence-band top, the study from r²SCAN's energies, in the same gap, has (+1/0) at 4.79 eV; (0/−1) unsettled at 5.56 eV. That study's energy at a charge of 0 isn't plain r²SCAN's, whose self-interaction tends to spread a carrier. The trapped electron's energy is taken from its orbital, as calculated in the same structure without that carrier. Not all of that study's levels are settled.", "At a charge of +1, it has 1 Si at 1.68 Å and 1 Sr at 2.54 Å, where O had 1 Si at 1.61 Å and 1 Sr at 2.39 Å. At a charge of −1, it has 3 Sr at 2.29 to 2.63 Å, 2 Si at 2.44 to 2.49 Å and 3 O at 2.54 to 2.68 Å, where O had 1 Si at 1.61 Å and 2 Sr at 2.39 to 2.60 Å, and lies 1.2 Å off the site.", "The defect's own relaxation in HSE06 gained 0.01 eV at +1, 0.02 eV at 0 and 0.02 eV at −1. With self-interaction taken out, the study in r²SCAN traps an electron 1.55 eV from the conduction-band bottom, at a charge of 0. Methods can differ by half an eV or more on such a carrier, even on one structure.", "The levels on the other sites are only for information, and are from r²SCAN's energies in the first supercell, counted from HSE06's valence-band top. On O1 it costs 0.21 eV more in mid-gap, and has (+1/−1) at 4.96 eV. On O4 it costs 0.26 eV more in mid-gap, and has (+1/0) at 4.75 eV; (0/−1) unsettled at 5.35 eV.", "HSE06 often makes so wide a gap too narrow, by a few tenths of an eV or, in the widest, by over 2 eV, so levels may lie further from one edge or both than is given, and one just inside the true gap may be missed."]}, "run_times": {"this_property": ["Our DFT code, r²SCAN single point (28 atoms, 24 k-points): 17 s on 4 vCPUs (AMD EPYC).", "Our DFT code, HSE06 single point with band energies (28 atoms, 18 k-points, bands at 6 k-points): 2.5 min on 16 vCPUs (AMD EPYC).", "Our DFT code, r²SCAN single point with band energies (28 atoms, 48 k-points, bands at 4 k-points): 12 s on 16 vCPUs (AMD EPYC).", "Our DFT code, r²SCAN DFPT Γ-point phonons, permittivity and Born charges with their ground state (28 atoms, 24 k-points, further k-points of its own for the field's response): 69 s on 16 vCPUs (AMD EPYC).", "pydefect, finite-size charge corrections, 51 runs: 2 to 4 s each on 4 vCPUs, summing to 1.9 min.", "Its runs, timed or not, include those on the perfect crystal, and the semilocal search for the defect's structures."]}}